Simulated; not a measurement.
{"formula": "BaTi5O11", "space_group": "P2_1/c", "property": "refractive index and optical absorption", "method": {"name": "r²SCAN by independent particles, moved to HSE06's gap, without excitons, local fields, phonons or spin–orbit coupling", "program": "dft", "known_error": "In our tests on 54 crystals with direct gaps over 1.2 eV, it missed the refractive index measured below the gap by 3% on average, while Abbe numbers were about a quarter too high, and absorption near the edge was often only half the measured."}, "notes": ["The onsets share the error of HSE06's gap. In our tests on 35 oxides of early transition metals to which it gave over 4 eV, HSE06's gap was always wider than the measured one, mostly an edge of absorption, by 1.0 eV on average.", "Coordinates of k are in the reciprocal axes of the conventional cell.", "The remaining notes are on the crystal's structure and ground state.", "In a wide-gap oxide of Ti, V, Nb, Ta, Mo or W, the gap in r²SCAN is typically 0 to 15% below the measured edge of absorption, by our tests."], "values": {"refractive_index_at_long_wavelengths": 2.23, "electronic_permittivity": 4.99, "refractive_index_at_589_nm": 2.31, "refractive_index_at_589_nm_by_polarisation": {"at 13° from c": 2.27, "along b": 2.32, "at 53° from a": 2.34}, "birefringence_at_long_wavelengths": 0.06, "birefringence_at_589_nm": 0.065, "abbe_number": 22, "onset_of_direct_absorption_at_1_per_μm_eV": 4.51, "onset_above_band_gap_eV": 0.22, "onset_of_direct_absorption_at_10_per_μm_eV": 4.66, "direct_absorption_at_589_nm_per_μm": 0, "efficiency_of_an_ideal_solar_cell_0.5_μm_thick_by_direct_absorption_percent": 0.0}, "structure": {"cell": {"a": 7.545, "b": 14.092, "c": 9.94, "beta": 130.28}, "sites": [["Ba", "4e", 0.0343, 0.0823, 0.2346], ["Ti", "4e", 0.024, 0.661, 0.6559], ["Ti", "4e", 0.2394, 0.1758, 0.6894], ["Ti", "4e", 0.2951, 0.6611, 0.0512], ["Ti", "4e", 0.4765, 0.5095, 0.7314], ["Ti", "4e", 0.4905, 0.1743, 0.0699], ["O", "4e", 0.0196, 0.6037, 0.8401], ["O", "4e", 0.0125, 0.7477, 0.0064], ["O", "4e", 0.2114, 0.5717, 0.6713], ["O", "4e", 0.2345, 0.2394, 0.8708], ["O", "4e", 0.2473, 0.0871, 0.0254], ["O", "4e", 0.2667, 0.7412, 0.875], ["O", "4e", 0.2808, 0.0833, 0.5835], ["O", "4e", 0.2992, 0.5909, 0.2282], ["O", "4e", 0.4798, 0.2412, 0.2427], ["O", "4e", 0.4987, 0.0979, 0.9118], ["O", "4e", 0.5063, 0.5745, 0.1065]], "relaxed_in": "r²SCAN", "starting_structure": "a measured one from the Crystallography Open Database"}, "ground_state": {"method": "r²SCAN", "program": "dft", "energy_above_hull_meV_per_atom": 1, "magnetic_order": "none"}, "notes_on_the_results": {"notes": ["Every transition is moved up by 1.15 eV, which makes the least direct gap 4.29 eV, as in HSE06. That is also its band gap.", "The transition across r²SCAN's least direct gap, at the zone-boundary point k = (0.5, 0, 0), is forbidden or nearly so: its Kane energy 2|p|²/m is under 0.01 eV. The first transition at that point whose mean Kane energy is 1 eV or more lies 0.78 eV higher.", "The polarisations' onsets lie close together: their spread, from where one reaches 1 per μm to where all do, is 0.07 eV.", "Up to 11 eV, the mean ε₂, smoothed, has peaks of 8.7 at 5.7 eV and 6.9 at 8.9 eV."]}, "run_times": {"this_property": ["HSE06 single point (68 atoms, 8 k-points): 4.0 min on 32 vCPUs (AMD EPYC).", "r²SCAN single point with independent-particle optics, 2 runs (68 atoms, 24 k-points): 65 s (1 k-point for the optics, 220 empty bands) and 31 min (302 empty bands) on 16 vCPUs (AMD EPYC).", "Together these used 11 vCPU-hours."]}}